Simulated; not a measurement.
{"formula": "SrO", "space_group": "Fm-3m", "property": "the elastic constants, and the bulk, shear and Young's moduli", "method": {"name": "small strains, starting from the crystal as relaxed in revPBE", "program": "our DFT code", "run_in": "revPBE", "as_run": ["Our DFT code strained the relaxed crystal, in revPBE."], "in_general": "The cell is strained slightly along each independent direction, its atoms are relaxed, and the elastic constants are read from the stresses, in the ground state's own method and magnetic order. The moduli are Hill's means for a dense polycrystal at 0 K. They say how a perfect crystal gives at first, and nothing of when it yields or breaks. Our DFT code, VASP or ABINIT gives the forces and stresses, and our own scripts fit the constants to them. Outside our DFT code they also relax the atoms, and they correct VASP's stress for its cutoff."}, "notes": ["Our DFT code strained the relaxed crystal, in revPBE."], "values": {"bulk_modulus_in_GPa": 78, "shear_modulus_in_GPa": 52, "Young's_modulus_in_GPa": 128}, "structure": {"cell": {"a": 5.24}, "sites": [["Sr", "4a", 0, 0, 0], ["O", "4b", 0.5, 0.5, 0.5]], "relaxed_in": "revPBE", "starting_structure": "a measured one from the Crystallography Open Database"}, "notes_on_the_results": {"notes": ["Elastic constants in GPa (atoms relaxed under strains of about 1%): C₁₁ = 144, C₁₂ = 45.0, C₄₄ = 53.7.", "A polycrystal, by Hill's mean: bulk modulus 78.0 GPa, shear modulus 51.9 GPa, Young's modulus 128 GPa, Poisson's ratio 0.23."]}, "run_times": {"this_calculation": ["Our DFT code, revPBE relaxation in a fixed cell for the elastic constants, 2 runs (2 atoms, 8×8×8 k-mesh, 1 step): 1 s each on 4 vCPUs (Intel Xeon)."]}}